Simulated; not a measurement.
{"material": "amorphous Hf₅₉Si₂₆Sc₁₅ oxynitride with 43% N", "family": "amorphous high-κ oxides", "design": {"base": "Hf", "second": "Sc", "second_percent": 15, "third": "Si", "third_percent": 26, "fourth": null, "fourth_percent": 0, "nitrogen": 43}, "nominal_atomic_percent": {"Hf": 22.83, "N": 26.36, "O": 34.94, "Sc": 5.8, "Si": 10.06}, "method": "One cell of this glass, which learned potentials quenched from the melt and DFT then relaxed. One cell's values scatter about the glass's. Springs kept the hot anions from pairing. So fast a quench leaves more disorder than a real glass has, and the composition may really crystallise or unmix. VASP then calculated the cells in r²SCAN+rVV10 at one k-point, without spin. A cell counts as relaxed if no force is over 0.15 eV/Å. A learned potential proposes how the ions follow a strain or a field, and directions in which it slides are pinned. That can leave one cell's modulus a fifth too high. The moduli are Voigt's averages, an upper bound. Neighbours are counted within 1.32 times the cation's usual distance to its three nearest anions, and their means are over the cations. The mean bond length averages each kind of bond's median. The formation energy is from the elements' crystals and molecules, whose runs had their own cutoff and k-meshes, with no correction. The electrons' responses are plain r²SCAN's. The spectrum is of independent electrons on a finer mesh, with the empty bands raised by HSE06's shift. Tauc's line is fitted where α is 30,000 to 200,000 per cm, and no gap is given where it ends well below the cells' lowest transitions. The index is at 633 nm, from ε∞ in a finite field, with that spectrum's dispersion.", "check_against_measurements": {"summary": "Against measurements on dense films and bulk glasses of oxides and oxynitrides, this method's mean error, and its root-mean-square error in a change, were: density 1% low and 5% (45 cases); Young's modulus 18% low and 21% (29 cases); index 1% high and 3% (34 cases); dielectric constant κ 3% low and 37% (76 cases); Tauc gap 13% low and 23% (31 cases, and 1 with no value). Over amorphous materials of all sorts, they were 1% high and 2% for 50 bond lengths, and 1% high and 13% for 53 coordination numbers. No formation energy or thermal conductivity was compared.", "properties": {"density": {"bar": "met", "least_change_taken_as_resolved": "12%"}, "Young's modulus": {"bar": "missed, with an error in a change of 21% (23% among films), against a bar of 11% and 64% for predicting no change", "least_change_taken_as_resolved": "26%"}, "refractive index": {"bar": "missed, with an error in a change of 4.1% among films, against a bar of 3.5% and 19% for predicting no change", "least_change_taken_as_resolved": "7%"}, "dielectric constant κ": {"bar": "missed, with an error in a change of 37% (45% among films), against a bar of 15% and 90% for predicting no change", "least_change_taken_as_resolved": "57%"}, "Tauc gap": {"bar": "missed, with an error in a change of 23%, against a bar of 9% and 39% for predicting no change", "least_change_taken_as_resolved": "26%"}, "mean bond length": {"bar": "missed, with an error in a change of 2.7% among films, against a bar of 2% and 22% for predicting no change", "least_change_taken_as_resolved": "4%"}, "mean coordination number": {"bar": "missed, with an error in a change of 13% (15% among films), against a bar of 10% and 69% for predicting no change", "least_change_taken_as_resolved": "17%"}}}, "atoms_in_the_cell": {"Hf": 22, "N": 26, "O": 34, "Sc": 6, "Si": 10}, "density_g_per_cm3": 7.288, "youngs_modulus_gpa": 120.419, "mean_coordination": 5.395, "mean_bond_length_angstrom": 2.055, "formation_energy_ev_per_atom": -2.614, "bulk_modulus_gpa": 133.768, "shear_modulus_gpa": 44.601, "failures": [], "structure_from_the_learned_potential": {"cubic_cell_side_angstrom": 10.752, "positions_angstrom": {"Hf": [[5.46, 10.229, 8.04], [4.36, 0.909, 0.851], [9.697, 10.059, 0.594], [7.878, 9.05, 5.063], [0.718, 10.044, 5.95], [1.366, 2.861, 4.787], [2.997, 4.114, 8.722], [4.05, 5.433, 5.592], [1.579, 6.162, 2.829], [9.448, 3.747, 2.397], [1.441, 2.195, 1.089], [0.975, 6.036, 6.19], [4.241, 8.823, 3.716], [4.629, 6.405, 0.716], [6.537, 3.535, 7.972], [7.033, 8.683, 1.997], [8.903, 2.368, 9.78], [9.873, 0.714, 3.456], [9.869, 8.47, 8.493], [8.791, 0.976, 6.769], [6.843, 0.71, 3.071], [4.312, 3.847, 2.483]], "N": [[4.341, 7.437, 5.516], [5.082, 1.873, 2.985], [2.219, 4.959, 4.488], [9.87, 2.279, 7.995], [6.496, 9.146, 9.599], [9.662, 9.746, 6.949], [8.459, 4.613, 7.414], [7.325, 3.752, 9.866], [6.201, 10.568, 1.316], [5.544, 4.625, 1.168], [8.002, 7.115, 8.402], [8.477, 7.463, 3.012], [8.332, 0.467, 10.258], [8.605, 10.156, 2.293], [8.895, 8.295, 10.594], [0.215, 5.098, 1.538], [10.481, 6.659, 7.717], [2.667, 5.579, 7.299], [0.212, 1.054, 5.229], [3.866, 8.866, 7.959], [6.287, 9.478, 3.824], [2.998, 1.62, 5.098], [3.432, 10.534, 2.659], [6.71, 6.62, 0.079], [5.242, 0.625, 9.801], [0.186, 8.028, 1.901]], "O": [[7.471, 7.041, 5.426], [10.193, 2.57, 0.546], [5.668, 5.173, 6.861], [0.454, 0.274, 1.811], [7.119, 1.579, 7.729], [0.436, 9.549, 9.65], [0.209, 6.898, 4.344], [5.211, 7.712, 2.211], [1.449, 3.756, 10.173], [3.491, 2.74, 0.754], [1.688, 8.048, 6.688], [9.738, 5.229, 9.876], [0.196, 2.573, 3.082], [2.896, 8.597, 10.618], [8.136, 0.352, 4.821], [0.176, 4.108, 6.124], [2.406, 2.742, 7.322], [2.515, 2.465, 2.92], [1.243, 6.401, 10.12], [3.155, 5.446, 1.793], [2.351, 0.578, 0.145], [8.149, 4.975, 1.453], [4.493, 0.92, 7.114], [8.948, 4.722, 3.982], [3.89, 5.885, 9.682], [1.953, 0.189, 7.39], [4.733, 3.368, 8.669], [10.166, 9.328, 4.327], [8.36, 2.053, 2.751], [2.946, 9.595, 5.245], [2.659, 7.881, 2.842], [5.298, 4.86, 4.034], [6.695, 9.254, 6.673], [8.738, 2.66, 5.669]], "Sc": [[2.623, 7.18, 8.948], [1.948, 9.302, 1.546], [9.46, 6.703, 1.086], [7.366, 5.74, 3.904], [6.337, 7.119, 6.981], [2.37, 10.106, 9.305]], "Si": [[3.286, 8.474, 6.407], [0.525, 5.059, 10.593], [3.009, 1.34, 6.762], [10.111, 7.977, 3.374], [3.565, 1.237, 3.561], [6.692, 10.649, 10.428], [9.542, 3.494, 6.797], [6.96, 4.884, 0.311], [7.422, 7.787, 9.839], [9.14, 5.805, 8.335]]}}, "structure_relaxed_by_dft": {"cubic_cell_side_angstrom": 10.706, "positions_angstrom": {"Hf": [[5.436, 10.119, 7.784], [4.236, 0.794, 0.886], [9.454, 10.593, 0.609], [7.85, 8.908, 4.893], [0.816, 10.042, 6.198], [1.416, 2.848, 4.78], [2.992, 4.157, 8.808], [3.957, 5.28, 5.645], [1.55, 6.094, 2.829], [9.198, 3.839, 2.483], [1.354, 2.124, 1.107], [0.941, 5.977, 6.162], [4.334, 8.702, 3.738], [4.289, 6.676, 0.927], [6.356, 3.568, 8.016], [7.042, 8.613, 1.861], [8.787, 2.644, 9.55], [9.795, 0.842, 3.64], [9.991, 8.326, 8.527], [8.689, 0.858, 6.809], [6.791, 0.687, 2.998], [4.314, 3.803, 2.384]], "N": [[4.335, 7.263, 5.438], [5.004, 1.791, 2.823], [2.172, 4.931, 4.516], [9.898, 2.126, 7.894], [6.718, 9.324, 9.23], [9.703, 9.722, 7.108], [8.424, 4.355, 7.436], [7.147, 4.079, 9.813], [6.072, 10.41, 1.204], [5.576, 4.878, 1.357], [7.969, 6.962, 8.444], [8.51, 7.583, 2.977], [7.97, 0.862, 10.291], [8.52, 10.251, 2.265], [8.975, 8.543, 10.526], [0.161, 5.014, 1.585], [10.396, 6.5, 7.672], [2.627, 5.675, 7.385], [0.394, 0.986, 5.213], [3.919, 8.678, 7.89], [6.272, 9.463, 3.728], [3.116, 1.665, 5.052], [3.365, 10.395, 2.689], [6.574, 7.004, 0.172], [4.844, 0.336, 9.661], [0.39, 7.926, 2.1]], "O": [[7.266, 6.951, 5.264], [10.116, 2.208, 0.379], [5.559, 5.133, 6.952], [0.401, 0.339, 1.937], [7.184, 1.703, 7.862], [1.128, 8.958, 8.989], [0.127, 6.731, 4.367], [5.511, 7.355, 2.567], [1.432, 3.751, 10.162], [3.426, 2.643, 0.712], [1.674, 8.017, 6.331], [9.732, 4.85, 9.73], [0.051, 2.707, 3.177], [3.196, 8.417, 0.041], [8.073, 0.283, 4.832], [0.172, 4.048, 6.076], [2.588, 2.921, 7.138], [2.411, 2.348, 2.894], [0.903, 6.502, 10.245], [3.022, 5.263, 1.745], [2.225, 0.401, 0.225], [8.205, 5.231, 1.304], [4.778, 1.113, 6.96], [8.434, 4.741, 3.948], [3.679, 5.84, 9.868], [2.244, 0.331, 7.428], [4.633, 3.226, 8.85], [10.11, 9.266, 4.449], [8.231, 2.108, 2.744], [3.271, 9.594, 5.303], [2.978, 7.652, 2.559], [5.147, 4.666, 4.096], [6.689, 9.142, 6.535], [8.856, 2.462, 5.515]], "Sc": [[2.449, 7.193, 9.0], [1.958, 9.269, 1.571], [9.623, 6.889, 1.069], [6.889, 5.824, 3.576], [6.314, 7.047, 6.915], [2.798, 10.086, 9.238]], "Si": [[3.323, 8.312, 6.334], [0.459, 4.988, 10.605], [3.24, 1.481, 6.702], [10.131, 7.942, 3.483], [3.535, 1.182, 3.527], [6.501, 10.675, 10.254], [9.543, 3.337, 6.7], [6.853, 5.211, 0.329], [7.462, 7.925, 9.736], [9.064, 5.634, 8.294]]}}, "run_times": ["melt and quench on the learned potential PET-MAD-S 1.6 (with VASP's single points, to correct its pressure), 6 runs (98 to 101 atoms): 7,157 to 10,677 s each on 4 vCPUs (AMD EPYC).", "r²SCAN+rVV10 relaxation in VASP, 6 runs (98 to 101 atoms): 538 to 3,297 s each on 16 vCPUs (AMD EPYC, Intel Xeon).", "r²SCAN response to a field in VASP, 4 runs (98 to 101 atoms): 1,548 to 2,586 s each on 16 vCPUs (AMD EPYC).", "r²SCAN+rVV10 force constants in VASP, 4 runs (98 to 101 atoms): 550 to 1,230 s each on 16 vCPUs (AMD EPYC, Intel Xeon).", "r²SCAN+rVV10 elastic constants in VASP, 6 runs (98 to 101 atoms): 899 to 1,800 s each on 16 vCPUs (AMD EPYC, Intel Xeon).", "HSE06 levels in VASP, 4 runs (98 to 101 atoms): 154 to 273 s each on 16 vCPUs (AMD EPYC, Intel Xeon).", "r²SCAN optical spectrum in VASP, 4 runs (98 to 101 atoms): 875 to 1,099 s each on 16 vCPUs (AMD EPYC)."]}